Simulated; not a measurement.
{"series": "Core levels of the products of the adsorption of the compounds SiX4 on hydroxylated monoclinic HfO₂(-111), with 2.3 terminal OH and 2.3 bridging OH per nm²", "what_changes": "the ligands", "about": "These values are gathered from the members' own records, and the series may have further members that aren't given here. A pair of members is compared in the methods that have both. The methods disagree on it if two put it in opposite orders, each by more than any stated margin, and it's otherwise too close to tell if one is within that margin. Signs are counted likewise. A percentage is null where the mean size is within the margin. Agreement between methods doesn't show that they're right.", "quantities": [{"quantity": "Si 2p3/2 binding energy from the clean face's vacuum level, in eV", "methods_and_checks": ["Plane-wave PAW DFT in VASP 6.6.1, as the difference of total energies with and without a core hole, corrected on a surface for the hole's periodic images. Each functional takes the same structure, which r²SCAN+rVV10 in our DFT code relaxed, mostly from a learned potential's proposal. Each element's binding energies are tied to one measured line, so the functionals' agreement on their size shows little, and it's their changes between members that test them. The runs have a frozen core, and on our test molecules r²SCAN's 2p shifts of Al, Si, P and S were on average 6 to 7% larger than all-electron PySCF's, by up to 0.6 eV, and some metals' were off by as large a share or more. A small shift whose initial- and final-state parts nearly cancel can be off by a larger one. A member with unlike atoms of an element gives the sort that its note names. Unless the quantity names an element, that atom can be of another element from one member to the next, as the one that binds comes first. Outside metals each face has its own zero, its vacuum level, so a change of binding energy between faces includes that of their potentials, and spectra wouldn't show it as it stands. Members can differ in their site and coverage, and their own records have the known errors."], "members": [{"member": "SiCl4", "note": "2p3/2 of Si in Cl3Si, bonded to 3 Cl, and to 2 O of the surface; its sort is unchecked against measurements", "r²SCAN": 108.53, "HSE06": 108.64, "PBEsol": 108.26}, {"member": "SiBr4", "note": "2p3/2 of Si in Br3Si, bonded to 3 Br, and to 2 O of the surface; its sort is unchecked against measurements", "r²SCAN": 108.14, "HSE06": 108.27, "PBEsol": 107.91}, {"member": "SiI4", "note": "2p3/2 of Si in I3Si, bonded to 3 I, and to O of the surface; its sort is unchecked against measurements", "r²SCAN": 107.8, "HSE06": 107.94, "PBEsol": 107.64}], "agreement": {"margin": 0.1, "all methods": {"on_each_member's_sign": {"agree": 3, "disagree": 0}, "on_each_pair's_order": {"agree": 3, "disagree": 0}}, "HSE06 against r²SCAN": {"on_each_member's_sign": {"agree": 3, "disagree": 0}, "on_each_pair's_order": {"agree": 3, "disagree": 0}, "mean_difference": 0.127, "mean_absolute_difference_as_percent_of_the_mean_size": 0.1, "mean_absolute_difference_in_changes_between_members_as_percent_of_their_mean_size": 4.1}, "PBEsol against r²SCAN": {"on_each_member's_sign": {"agree": 3, "disagree": 0}, "on_each_pair's_order": {"agree": 3, "disagree": 0}, "mean_difference": -0.22, "mean_absolute_difference_as_percent_of_the_mean_size": 0.2, "mean_absolute_difference_in_changes_between_members_as_percent_of_their_mean_size": 15.1}}}, {"quantity": "shift of the named atom's line from the free molecule's, in eV", "methods_and_checks": ["Plane-wave PAW DFT in VASP 6.6.1, as the difference of total energies with and without a core hole, corrected on a surface for the hole's periodic images. Each functional takes the same structure, which r²SCAN+rVV10 in our DFT code relaxed, mostly from a learned potential's proposal. Each element's binding energies are tied to one measured line, so the functionals' agreement on their size shows little, and it's their changes between members that test them. The runs have a frozen core, and on our test molecules r²SCAN's 2p shifts of Al, Si, P and S were on average 6 to 7% larger than all-electron PySCF's, by up to 0.6 eV, and some metals' were off by as large a share or more. A small shift whose initial- and final-state parts nearly cancel can be off by a larger one. A member with unlike atoms of an element gives the sort that its note names. Unless the quantity names an element, that atom can be of another element from one member to the next, as the one that binds comes first. Outside metals each face has its own zero, its vacuum level, so a change of binding energy between faces includes that of their potentials, and spectra wouldn't show it as it stands. Members can differ in their site and coverage, and their own records have the known errors."], "members": [{"member": "SiCl4", "note": "2p3/2 of Si in Cl3Si, bonded to 3 Cl, and to 2 O of the surface; counted from free SiCl4's Si bonded to 4 Cl; its sort is unchecked against measurements", "r²SCAN": -1.67, "HSE06": -1.63, "PBEsol": -1.73}, {"member": "SiBr4", "note": "2p3/2 of Si in Br3Si, bonded to 3 Br, and to 2 O of the surface; counted from free SiBr4's Si bonded to 4 Br; its sort is unchecked against measurements", "r²SCAN": -1.51, "HSE06": -1.47, "PBEsol": -1.57}, {"member": "SiI4", "note": "2p3/2 of Si in I3Si, bonded to 3 I, and to O of the surface; counted from free SiI4's Si bonded to 4 I; its sort is unchecked against measurements", "r²SCAN": -0.99, "HSE06": -0.97, "PBEsol": -1.07}], "agreement": {"margin": 0.1, "all methods": {"on_each_member's_sign": {"agree": 3, "disagree": 0}, "on_each_pair's_order": {"agree": 3, "disagree": 0}}, "HSE06 against r²SCAN": {"on_each_member's_sign": {"agree": 3, "disagree": 0}, "on_each_pair's_order": {"agree": 3, "disagree": 0}, "mean_difference": 0.0333, "mean_absolute_difference_as_percent_of_the_mean_size": 2.4, "mean_absolute_difference_in_changes_between_members_as_percent_of_their_mean_size": 2.9}, "PBEsol against r²SCAN": {"on_each_member's_sign": {"agree": 3, "disagree": 0}, "on_each_pair's_order": {"agree": 3, "disagree": 0}, "mean_difference": -0.0667, "mean_absolute_difference_as_percent_of_the_mean_size": 4.8, "mean_absolute_difference_in_changes_between_members_as_percent_of_their_mean_size": 2.9}}}, {"quantity": "shift from the substrate's own line, of a surface atom that the species has changed, in eV", "methods_and_checks": ["Plane-wave PAW DFT in VASP 6.6.1, as the difference of total energies with and without a core hole, corrected on a surface for the hole's periodic images. Each functional takes the same structure, which r²SCAN+rVV10 in our DFT code relaxed, mostly from a learned potential's proposal. Each element's binding energies are tied to one measured line, so the functionals' agreement on their size shows little, and it's their changes between members that test them. The runs have a frozen core, and on our test molecules r²SCAN's 2p shifts of Al, Si, P and S were on average 6 to 7% larger than all-electron PySCF's, by up to 0.6 eV, and some metals' were off by as large a share or more. A small shift whose initial- and final-state parts nearly cancel can be off by a larger one. A member with unlike atoms of an element gives the sort that its note names. Unless the quantity names an element, that atom can be of another element from one member to the next, as the one that binds comes first. Outside metals each face has its own zero, its vacuum level, so a change of binding energy between faces includes that of their potentials, and spectra wouldn't show it as it stands. Members can differ in their site and coverage, and their own records have the known errors."], "members": [{"member": "SiCl4", "note": "4f7/2 of surface Hf bonded to 6 O, and to Cl of the species; its sort is unchecked against measurements", "r²SCAN": 0.33, "HSE06": 0.35, "PBEsol": 0.3}, {"member": "SiBr4", "note": "4f7/2 of surface Hf bonded to 6 O, and to Br of the species; its sort is unchecked against measurements", "r²SCAN": 0.28, "HSE06": 0.31, "PBEsol": 0.25}, {"member": "SiI4", "note": "4f7/2 of surface Hf bonded to 6 O, and to I of the species; its sort is unchecked against measurements", "r²SCAN": -0.02, "HSE06": -0.01, "PBEsol": -0.02}], "agreement": {"margin": 0.1, "all methods": {"on_each_member's_sign": {"agree": 2, "disagree": 0, "too_close_to_tell": 1}, "on_each_pair's_order": {"agree": 2, "disagree": 0, "too_close_to_tell": 1}}, "HSE06 against r²SCAN": {"on_each_member's_sign": {"agree": 2, "disagree": 0, "too_close_to_tell": 1}, "on_each_pair's_order": {"agree": 2, "disagree": 0, "too_close_to_tell": 1}, "mean_difference": 0.02, "mean_absolute_difference_as_percent_of_the_mean_size": 9.5, "mean_absolute_difference_in_changes_between_members_as_percent_of_their_mean_size": 5.7}, "PBEsol against r²SCAN": {"on_each_member's_sign": {"agree": 2, "disagree": 0, "too_close_to_tell": 1}, "on_each_pair's_order": {"agree": 2, "disagree": 0, "too_close_to_tell": 1}, "mean_difference": -0.02, "mean_absolute_difference_as_percent_of_the_mean_size": 9.5, "mean_absolute_difference_in_changes_between_members_as_percent_of_their_mean_size": 8.6}}}]}